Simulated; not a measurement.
{"material": "amorphous Ge₁₈Ga₁₄Se₆₈", "family": "selector and phase-change alloys", "design": {"base": "Se", "second": "Ge", "second_percent": 18, "third": "Ga", "third_percent": 14, "fourth": null, "fourth_percent": 0}, "nominal_atomic_percent": {"Ga": 14.0, "Ge": 18.0, "Se": 68.0}, "method": "One cell of this glass, which learned potentials quenched from the melt and DFT then relaxed. One cell's values scatter about the glass's. The melts were cooled under a load, which was chosen to bring six trial glasses near their measured densities. So fast a quench leaves more disorder than a real glass has, and the composition may really crystallise or unmix. VASP then calculated the cells in r²SCAN+rVV10 at one k-point, without spin. A cell counts as relaxed if no force is over 0.15 eV/Å. A learned potential proposes how the ions follow a strain or a field, and directions in which it slides are pinned. That can leave one cell's modulus a fifth too high. The moduli are Voigt's averages, an upper bound. Neighbours are counted within 0.4 Å of the sum of their covalent radii but not across four-membered rings, and their means are over the atoms. The mean bond length averages each kind of bond's median. The formation energy is from the elements' crystals and molecules, whose runs had their own cutoff and k-meshes, with no correction. The electrons' responses are plain r²SCAN's. The spectrum is of independent electrons on a finer mesh, with the empty bands raised by HSE06's shift. Tauc's line is fitted where α is 100,000 to 400,000 per cm. The index is at 1550 nm, from that spectrum alone. The index leaves out the defects' absorption, below the Tauc gap or under 0.25 eV in r²SCAN. A nearly gapless cell's index can be a fifth from the others'.", "check_against_measurements": {"summary": "Against measurements on chalcogenide films and glasses, this method's mean error, and its root-mean-square error in a change, were: density 3% low and 4% (32 cases, and 1 with no value); Young's modulus 14% low and 20% (32 cases); index 7% high and 11% (18 cases); dielectric constant κ 4% high and 24% (8 cases, and 2 with no value); Tauc gap 22% low and 29% (27 cases). Over amorphous materials of all sorts, they were 1% high and 2% for 50 bond lengths, and 1% high and 13% for 53 coordination numbers. Between like materials the Tauc gap did no better than predicting no change. There were too few cases to judge dielectric constant κ. No formation energy or thermal conductivity was compared.", "properties": {"density": {"bar": "met", "least_change_taken_as_resolved": "10%"}, "Young's modulus": {"bar": "missed, with an error in a change of 20%, against a bar of 13% and 44% for predicting no change", "least_change_taken_as_resolved": "22%"}, "refractive index": {"bar": "missed, with an error in a change of 11%, against a bar of 3.5% and 22% for predicting no change", "least_change_taken_as_resolved": "13%"}, "mean bond length": {"bar": "missed, with an error in a change of 2.7% among films, against a bar of 2% and 22% for predicting no change", "least_change_taken_as_resolved": "4%"}, "mean coordination number": {"bar": "missed, with an error in a change of 13% (15% among films), against a bar of 10% and 69% for predicting no change", "least_change_taken_as_resolved": "17%"}}, "failed": {"Tauc gap, between like materials": "an error in a change of 29%, against a bar of 9% and 24% for predicting no change"}}, "atoms_in_the_cell": {"Ga": 14, "Ge": 18, "Se": 68}, "density_g_per_cm3": 4.297, "youngs_modulus_gpa": 14.394, "mean_coordination": 2.76, "mean_bond_length_angstrom": 2.394, "formation_energy_ev_per_atom": -0.288, "bulk_modulus_gpa": 12.353, "shear_modulus_gpa": 5.512, "failures": [], "structure_from_the_learned_potential": {"cubic_cell_side_angstrom": 14.349, "positions_angstrom": {"Ga": [[11.956, 3.09, 11.381], [12.261, 6.096, 2.721], [3.914, 11.103, 6.35], [9.836, 6.218, 11.587], [11.202, 11.112, 8.152], [7.354, 13.805, 3.143], [2.215, 10.498, 9.636], [0.458, 10.549, 12.148], [7.911, 12.678, 14.062], [2.739, 12.627, 11.66], [0.618, 13.126, 0.384], [6.049, 1.186, 0.091], [9.585, 12.937, 10.246], [6.395, 6.579, 10.062]], "Ge": [[14.276, 2.677, 13.987], [1.582, 9.825, 3.909], [12.841, 0.929, 5.271], [14.266, 3.224, 2.58], [9.19, 3.22, 13.231], [10.125, 10.086, 12.141], [3.239, 8.074, 1.165], [5.55, 1.975, 3.912], [2.96, 1.723, 9.903], [10.53, 8.652, 2.784], [10.349, 14.056, 7.541], [10.851, 5.948, 5.519], [6.151, 4.212, 0.831], [4.17, 0.537, 7.294], [13.994, 12.917, 3.867], [4.671, 6.788, 13.29], [8.164, 10.461, 2.436], [11.421, 7.626, 8.558]], "Se": [[1.947, 0.442, 8.221], [4.817, 3.059, 13.623], [10.078, 5.298, 13.816], [10.221, 12.13, 6.217], [4.304, 11.484, 10.401], [11.807, 7.403, 10.892], [4.634, 7.798, 3.097], [9.889, 12.591, 12.564], [4.329, 6.065, 11.11], [9.029, 13.835, 1.472], [11.952, 14.062, 3.454], [10.779, 1.538, 12.777], [6.386, 5.084, 8.187], [3.764, 2.09, 5.482], [3.349, 11.33, 4.001], [11.628, 7.622, 1.009], [2.965, 6.515, 4.088], [4.793, 8.258, 8.513], [9.363, 10.55, 9.702], [7.621, 1.275, 4.715], [6.251, 13.87, 12.838], [9.15, 8.043, 7.726], [12.568, 2.248, 1.226], [11.958, 7.879, 4.601], [1.155, 8.992, 1.728], [12.82, 9.415, 7.918], [13.63, 4.42, 12.563], [4.367, 9.1, 13.703], [13.177, 1.995, 9.63], [6.76, 6.314, 0.033], [5.126, 0.299, 2.191], [5.2, 1.566, 9.242], [2.763, 0.714, 12.22], [7.424, 10.408, 0.207], [1.783, 2.763, 1.117], [6.895, 11.646, 4.011], [1.318, 13.887, 2.506], [0.149, 5.556, 2.425], [5.394, 12.991, 6.803], [9.871, 4.214, 10.147], [1.873, 8.048, 5.518], [2.87, 5.932, 0.215], [14.249, 13.58, 6.146], [2.018, 3.849, 10.347], [5.71, 9.463, 6.736], [13.667, 10.604, 4.054], [10.493, 10.975, 2.541], [12.753, 10.45, 13.425], [12.671, 12.624, 0.015], [11.021, 1.741, 6.547], [7.937, 7.657, 11.429], [0.402, 0.522, 12.779], [2.15, 11.556, 13.782], [7.899, 3.39, 11.214], [14.305, 2.774, 4.892], [0.608, 12.331, 10.512], [1.798, 10.723, 7.32], [4.334, 6.1, 7.609], [12.201, 5.63, 7.461], [10.804, 4.457, 3.721], [8.256, 8.186, 3.172], [11.88, 13.252, 9.265], [8.007, 2.592, 0.91], [1.315, 8.717, 10.982], [8.487, 0.197, 8.915], [8.679, 6.198, 6.354], [5.43, 4.233, 3.111], [0.181, 3.752, 8.915]]}}, "structure_relaxed_by_dft": {"cubic_cell_side_angstrom": 14.354, "positions_angstrom": {"Ga": [[12.015, 2.96, 11.405], [12.239, 6.115, 2.809], [3.853, 11.205, 6.218], [9.997, 6.167, 11.537], [11.436, 11.029, 8.293], [7.329, 13.851, 3.211], [2.264, 10.638, 9.602], [0.545, 10.637, 12.151], [7.743, 12.678, 14.162], [2.775, 12.78, 11.656], [0.631, 13.208, 0.386], [5.986, 1.2, 0.126], [9.622, 12.768, 10.397], [6.724, 5.497, 10.52]], "Ge": [[14.251, 2.701, 14.051], [1.591, 9.914, 3.794], [12.711, 0.886, 5.339], [14.197, 3.216, 2.672], [9.208, 3.228, 13.288], [10.302, 10.019, 12.457], [3.289, 8.124, 1.042], [5.523, 2.044, 3.9], [2.912, 1.854, 9.853], [10.494, 8.677, 2.69], [10.296, 13.899, 7.657], [10.698, 6.043, 5.514], [6.148, 4.251, 0.815], [4.121, 0.611, 7.262], [13.9, 12.918, 3.862], [4.667, 6.688, 13.207], [8.068, 10.517, 2.523], [11.553, 7.595, 8.561]], "Se": [[1.904, 0.527, 8.205], [4.769, 3.08, 13.664], [10.121, 5.302, 13.809], [10.27, 11.908, 6.403], [4.336, 11.658, 10.353], [11.999, 7.287, 10.877], [4.748, 7.937, 2.94], [9.791, 12.46, 12.748], [4.443, 5.845, 11.037], [8.965, 13.849, 1.492], [11.811, 14.021, 3.53], [10.708, 1.478, 12.788], [6.467, 4.797, 8.149], [3.739, 2.19, 5.477], [3.3, 11.486, 3.884], [11.66, 7.558, 0.998], [3.109, 6.653, 4.005], [4.976, 8.321, 8.411], [9.718, 10.352, 9.966], [7.604, 1.378, 4.717], [6.285, 13.979, 12.799], [9.277, 8.223, 7.856], [12.514, 2.263, 1.266], [11.859, 7.955, 4.615], [1.201, 9.024, 1.638], [13.032, 9.323, 7.917], [13.612, 4.399, 12.554], [4.295, 9.016, 13.413], [13.215, 1.886, 9.631], [6.806, 6.289, 14.217], [5.093, 0.296, 2.241], [5.174, 1.593, 9.253], [2.733, 0.884, 12.196], [6.952, 10.532, 0.455], [1.733, 2.786, 1.208], [7.086, 11.734, 4.274], [1.177, 14.018, 2.542], [0.133, 5.551, 2.607], [5.342, 13.067, 6.751], [9.988, 4.12, 10.086], [2.021, 8.196, 5.433], [2.9, 5.924, 0.224], [14.201, 13.568, 6.147], [1.966, 4.01, 10.126], [5.6, 9.465, 6.473], [13.643, 10.588, 3.95], [10.411, 10.986, 2.281], [12.836, 10.484, 13.474], [12.689, 12.68, 0.007], [10.85, 1.606, 6.637], [8.007, 7.376, 11.068], [0.373, 0.581, 12.808], [2.225, 11.68, 13.79], [7.971, 3.289, 11.102], [14.023, 2.85, 4.998], [0.637, 12.423, 10.518], [1.787, 10.803, 7.285], [4.755, 6.188, 7.425], [12.096, 5.578, 7.39], [10.592, 4.569, 3.713], [8.227, 8.201, 3.134], [11.887, 13.236, 9.396], [7.98, 2.611, 0.932], [1.385, 8.817, 10.933], [8.395, 14.265, 9.033], [8.557, 6.518, 6.43], [5.378, 4.295, 3.084], [0.062, 3.705, 8.79]]}}, "run_times": ["melt and quench on a learned NEP in LAMMPS, and an anneal on PET-MAD-S 1.6, 6 runs (100 atoms): 871 to 1,311 s each on 4 vCPUs (AMD EPYC).", "r²SCAN+rVV10 relaxation in VASP, 6 runs (100 atoms): 458 to 1,284 s each on 16 vCPUs (AMD EPYC, Intel Xeon).", "r²SCAN response to a field in VASP, with no result, 3 runs: 84 to 173 s each on 16 vCPUs (AMD EPYC).", "r²SCAN+rVV10 elastic constants in VASP, 6 runs (100 atoms): 940 to 1,278 s each on 16 vCPUs (AMD EPYC, Intel Xeon).", "HSE06 levels in VASP, 4 runs (100 atoms): 155 to 1,184 s each on 16 vCPUs (AMD EPYC, Intel Xeon).", "r²SCAN optical spectrum in VASP, 4 runs (100 atoms): 401 to 734 s each on 16 vCPUs (AMD EPYC).", "r²SCAN response to a field in VASP (100 atoms): 1,505 s on 16 vCPUs (AMD EPYC).", "r²SCAN+rVV10 force constants in VASP (100 atoms): 372 s on 16 vCPUs (Intel Xeon)."]}